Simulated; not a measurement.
{"formula": "KAcSn2Cl8", "space_group": "P-1", "property": "relaxed structure and formation energy", "method": {"name": "r²SCAN+rVV10", "program": "dft", "known_error": "On compounds with a large volume per atom in our tests, it missed measured formation enthalpies by 0.06 eV per atom and volumes by 1.7% on average."}, "notes": ["The values with spin–orbit coupling rest on a further run, with no atom moved. All the others leave it out.", "The hull is built from a list of measured and predicted phases of these elements, in the same method. Most of those were relaxed by a learned potential and then loosely by DFT, which in a few left the potential's cell as it was.", "A label such as Cl1 counts that element's sites, in the structure's order.", "The formation energy is relative to bcc K, fcc Ac, grey Sn and Cl₂ molecules.", "Our list of phases has no other structure of this formula, so none was compared.", "Actinium has no stable isotope, so this crystal is radioactive.", "The gap of a halide in r²SCAN+rVV10 is typically 25 to 35% too narrow, by our tests."], "structure": {"cell": {"a": 6.016, "b": 6.854, "c": 9.271, "alpha": 87.05, "beta": 84.28, "gamma": 89.86}, "sites": [["K", "1a", 0, 0, 0], ["Ac", "1b", 0, 0, 0.5], ["Sn", "2i", 0.5307, 0.5009, 0.2377], ["Cl", "2i", 0.2276, 0.8107, 0.256], ["Cl", "2i", 0.2839, 0.8797, 0.7206], ["Cl", "2i", 0.2583, 0.3617, 0.4642], ["Cl", "2i", 0.2688, 0.355, 0.075]], "relaxed_in": "r²SCAN+rVV10", "before_relaxation": {"source": "a calculated one from the Alexandria database", "space_group": "P-1", "cell": {"a": 6.611, "b": 6.959, "c": 9.224, "alpha": 87.96, "beta": 88.01, "gamma": 88.59}, "sites": [["K", "1a", 0, 0, 0], ["Ac", "1b", 0, 0, 0.5], ["Sn", "2i", 0.4988, 0.4917, 0.2406], ["Cl", "2i", 0.2151, 0.8082, 0.2667], ["Cl", "2i", 0.2557, 0.8555, 0.7296], ["Cl", "2i", 0.2642, 0.3293, 0.4616], ["Cl", "2i", 0.2877, 0.3516, 0.0427]]}}, "values": {"formation_energy_eV_per_atom": -1.9, "energy_above_hull_meV_per_atom": 96, "cohesive_energy_eV_per_atom": 3.75, "band_gap_eV": 3.75, "gap_is_direct": false, "least_direct_gap_eV": 3.91, "density_g_per_cm3": 3.44, "volume_Å3_per_atom": 31.66, "magnetic_order": "none", "formation_energy_with_spin_orbit_eV_per_atom": -1.894, "band_gap_with_spin_orbit_eV": 3.71, "least_direct_gap_with_spin_orbit_eV": 3.87, "dimensions_of_bonding": 3, "is_polar": false, "nearest_neighbours_Å": {"Sn–Cl": 2.53, "Ac–Cl": 2.88, "K–Cl": 3.07}, "neighbours": {"K": "6 Cl (2 at 3.07, 2 at 3.08 and 2 at 3.10 Å) [KCl₆ octahedron, angles 74 to 106°]", "Ac": "6 Cl (2 at 2.88, 2 at 2.89 and 2 at 2.92 Å) [AcCl₆ octahedron, angles 81 to 99°]", "Sn": "5 Cl at 2.53 to 3.14 Å [1 more Cl at 3.33 Å]", "Cl1 and Cl2": "1 Sn at 2.80 to 2.86 Å, 1 Ac at 2.88 to 2.89 Å and 1 K at 3.08 to 3.10 Å", "Cl3": "1 Sn at 2.67 Å and 1 Ac at 2.92 Å", "Cl4": "2 Sn at 2.53 and 3.14 Å and 1 K at 3.07 Å"}, "lowest_mixture_of_other_formulas": [{"formula": "KSn2Cl5", "space_group": "I4/mcm", "share_of_atoms": 0.667, "formation_energy_eV_per_atom": -1.514, "structure_is_from": "the Materials Project"}, {"formula": "AcCl3", "space_group": "P6_3/m", "share_of_atoms": 0.333, "formation_energy_eV_per_atom": -2.962, "structure_is_from": "the Materials Project"}], "energy_above_that_mixture_meV_per_atom": 96}, "notes_on_the_results": {"notes": ["DFT reaches this structure both by itself and after a learned potential has taken the relaxation's first steps. No distortion of lower symmetry was looked for, except any that an order of spins or orbitals brings, so the crystal may be unstable against one.", "Through its 6 Cl, Ac shares corners with 6 Sn. Through its 5 Cl, Sn shares an edge with 1 Sn, and corners with 3 Ac. That count leaves out K.", "No moments survive from a start with parallel spins.", "The band gap is indirect, from a point near k = (0.44, 0, 0.42) to the zone-boundary point k = (0, 0.5, 0). The least direct gap lies at the zone-boundary point k = (0, 0.5, 0). Here k is in the reciprocal axes of the conventional cell."]}, "run_times": {"relaxation_and_ground_state": ["The learned potential PET-MAD, first guess at the structure, which DFT may not use (12 atoms): 17 s on 4 vCPUs (AMD EPYC).", "r²SCAN+rVV10 single point, 3 runs (12 atoms): from 16 s (96 k-points) to 49 s (24 k-points, spin-polarised) on 16 vCPUs (Intel Xeon), summing to 1.7 min.", "r²SCAN+rVV10 single point (12 atoms, 18 k-points): 68 s on 4 vCPUs (Intel Xeon).", "r²SCAN+rVV10 relaxation, 4 runs (12 atoms): from 13 s (18 k-points, 2 steps) to 4.2 min (24 k-points, 29 steps) on 16 vCPUs, summing to 8.2 min.", "r²SCAN+rVV10 single point with band energies, 2 runs (12 atoms, 24 k-points): 20 s (bands at 52 k-points) and 26 s (bands at 104 k-points) on 16 vCPUs (Intel Xeon).", "r²SCAN+rVV10 single point with band energies (12 atoms, 24 k-points, bands at 15 k-points): 54 s on 4 vCPUs (Intel Xeon).", "r²SCAN+rVV10+SOC single point with band energies (12 atoms, 18 k-points, bands at 14 k-points): 71 s on 16 vCPUs (Intel Xeon).", "Together these used 3.3 vCPU-hours."]}}